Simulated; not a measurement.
{"formula": "VRuRhGa", "space_group": "F-43m", "property": "orbital make-up of the electronic states", "method": {"name": "r²SCAN, with Löwdin's projections of the states", "program": "our DFT code", "known_error": "In our tests on 61 crystals, our DFT code and VASP agreed within 0.05 eV on a centre and 1 point on a share nine times in ten, but another choice of orbitals often changes a share by 10 to 60% of itself, and typically moves a centre by 0.1 eV, or by 0.3 for an early metal's d and 0.7 for a metal's p."}, "notes": ["Our DFT code projects the states on free atoms' orbitals, made orthogonal by Löwdin's method, and our own script averages over energy, so counts and shares are approximate.", "A shell's centre is the mean energy of the middle 80% of its filled states, over all its element's atoms, and its marks are the means around their 10% and 90% points. Its count includes its share of the bonds, so a formally empty shell has one too.", "Energies are from the Fermi level, and states are counted down to −12 eV, or −17 for V 3d, Ga 4s and Ga 4p. A shell may have gaps between its marks, so its centre is a mean and needn't be a level. Weight in a distant band can pull a mark far out, and the centre too.", "Densities of states are of both spins, and are converged to about 5%, except beside narrow peaks and in dips. Those at the Fermi level are averaged over about 0.1 eV, so beside a steep edge they take in its tail.", "The rest of the states lies in shells that aren't named, such as most elements' outer s, or in no orbital, as between the atoms. Most metals' empty p shells aren't projected on, so their neighbours' counts and shares take in part of that weight.", "The remaining notes are on the crystal's structure and ground state.", "r²SCAN can give a metal moments that are too large, or that the real one lacks, and can choose the wrong order."], "values": {"filled_shells": {"V 3d": {"electrons_per_atom": 3.7, "centre_eV": -2.57, "lower_mark_eV": -5.2, "upper_mark_eV": -0.2}, "Ru 4d": {"electrons_per_atom": 7.4, "centre_eV": -3.07, "lower_mark_eV": -5.3, "upper_mark_eV": -1.5}, "Rh 4d": {"electrons_per_atom": 8.3, "centre_eV": -3.65, "lower_mark_eV": -5.4, "upper_mark_eV": -1.8}, "Ga 4s": {"electrons_per_atom": 1.1, "centre_eV": -7.87, "lower_mark_eV": -9.4, "upper_mark_eV": -2.3}, "Ga 4p": {"electrons_per_atom": 2.3, "centre_eV": -4.3, "lower_mark_eV": -6.2, "upper_mark_eV": -1.6}}, "states_at_the_fermi_level_per_eV_per_atom": 0.93, "mean_states_per_eV_per_atom_in_ranges_from_the_fermi_level": {"−1.5 to 0 eV": 0.42, "−0.3 to 0 eV": 0.64, "0 to 0.3 eV": 1.01, "0 to 1.5 eV": 1.08}, "shares_at_the_fermi_level_percent": {"V 3d": 66, "Rh 4d": 19, "Ru 4d": 11, "Ga 4s": 1, "Ga 4p": 1, "the rest": 2}, "states_at_the_fermi_level_per_eV_per_atom_of_its_element": {"V 3d": 2.48, "Ru 4d": 0.41, "Rh 4d": 0.7, "Ga 4s": 0.043, "Ga 4p": 0.039}}, "structure": {"cell": {"a": 5.994}, "sites": [["V", "4a", 0, 0, 0], ["Ru", "4c", 0.25, 0.25, 0.25], ["Rh", "4d", 0.75, 0.75, 0.75], ["Ga", "4b", 0.5, 0.5, 0.5]], "relaxed_in": "r²SCAN", "starting_structure": "a calculated one from the Alexandria database"}, "ground_state": {"method": "r²SCAN", "program": "our DFT code", "energy_above_hull_meV_per_atom": 49, "magnetic_order": "ferromagnetic"}, "notes_on_the_results": {"notes": ["Within 1.5 eV of the Fermi level the density of states, per eV and atom and averaged over about 0.1 eV, is highest (1.29) at +0.70 eV. Within 1.5 eV of the Fermi level it is lowest (0.14) at −0.80 eV."]}, "run_times": {"this_property": ["Our DFT code, r²SCAN single point with density of states (4 atoms, 10×10×10 k-mesh, 19×19×19 k-mesh for the density of states, spin-polarised): 45 s on 4 vCPUs (AMD EPYC)."]}}